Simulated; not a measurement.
{"formula": "Sr2GdCu2NbO8", "space_group": "I4/mcm", "property": "relaxed structure and formation energy", "method": {"name": "r²SCAN+U (U = 3 eV on Cu)", "program": "dft", "known_error": "On oxides, oxysalts and halides of mono- and divalent Cu in our tests, each left out of the fit of its elements' energies, it missed measured formation enthalpies by 0.02 eV per atom on average. Its competing phases and elements may have used any of our builds. Put on one zero, their energies agreed within 0.13 meV per atom in nine of ten, but about one magnetic run in fifty ended in another state."}, "notes": ["A learned potential took the relaxation's first steps, and DFT finished it. No distortion of lower symmetry was looked for, except any that an order of spins or orbitals brings, so the crystal may be unstable against one.", "The hull is built from a list of measured and predicted phases of these elements, in the same method. Most of those were relaxed by a learned potential and then loosely by DFT, which in a few left the potential's cell as it was.", "The energies of the metals with a U, and of O₂, F₂ and Cl₂, each have a shift that is fitted to measured formation enthalpies.", "A label such as O1 counts that element's sites, in the structure's order.", "Our list of phases has no other structure of this formula, so none was compared.", "In our tests on ten oxides and oxychlorides of divalent Cu, the gap in r²SCAN with a U missed measured ones by 0.4 eV on average, and was from 1.0 too narrow to 0.4 too wide.", "r²SCAN+U can choose the wrong magnetic order, or give one to a crystal that really has none."], "caution": "Some of these results are doubtful; see the notes after them.", "values": {"formation_energy_eV_per_atom": -2.675, "energy_above_hull_meV_per_atom": 5, "band_gap_eV": 1.32, "gap_is_direct": false, "least_direct_gap_eV": 1.71, "density_g_per_cm3": 6.49, "volume_Å3_per_atom": 12.44, "magnetic_order": "antiferromagnetic", "kind_of_order_is_decided_in_this_method": true, "net_moment_μB_per_formula_unit": 0.0, "dimensions_of_bonding": 3, "is_polar": false, "nearest_neighbours_Å": {"Cu–O": 1.94, "Nb–O": 1.95, "Gd–O": 2.39, "Sr–O": 2.73}, "neighbours": {"Sr": "10 O (2 at 2.73, 6 at 2.76 and 2 at 2.83 Å) [2 more O at 3.38 Å]", "Gd": "8 O (4 at 2.39 and 4 at 2.47 Å) [GdO₈ cube]", "Cu": "5 O (4 at 1.94 and 1 at 2.23 Å) [CuO₅ square pyramid]", "Nb": "6 O (2 at 1.95 and 4 at 2.00 Å) [NbO₆ octahedron]", "O1": "1 Nb at 1.95 Å, 1 Cu at 2.23 Å (Nb–O–Cu 180°) and 4 Sr at 2.76 Å", "O2": "2 Nb at 2.00 Å (150° apart) and 2 Sr at 2.73 Å", "O3": "2 Cu at 1.94 Å (170° apart), 2 Gd at 2.39 and 2.47 Å and 2 Sr at 2.76 and 2.83 Å"}, "shortest_distances_of_other_pairs_Å": {"Gd–Cu": 3.19, "Cu–Cu": 3.3, "Sr–Cu": 3.3, "Sr–Gd": 3.49, "Sr–Nb": 3.59, "Sr–Sr": 3.87, "Gd–Gd": 3.87, "Nb–Nb": 3.87}, "lowest_mixture_of_other_formulas": [{"formula": "Sr2GdNbO6", "space_group": "P2_1/c", "share_of_atoms": 0.714, "formation_energy_eV_per_atom": -3.426, "structure_is_by_analogy": true}, {"formula": "CuO", "space_group": "C2/c", "share_of_atoms": 0.286, "formation_energy_eV_per_atom": -0.813, "structure_is_from": "the Materials Project"}], "energy_above_that_mixture_meV_per_atom": 5}, "structure": {"cell": {"a": 5.468, "c": 23.3}, "sites": [["Sr", "8g", 0, 0.5, 0.1001], ["Gd", "4b", 0, 0.5, 0.25], ["Cu", "8f", 0, 0, 0.1792], ["Nb", "4c", 0, 0, 0], ["O", "8f", 0, 0, 0.0837], ["O", "8h", 0.1837, 0.6837, 0], ["O", "16l", 0.2434, 0.7434, 0.3135]], "relaxed_in": "r²SCAN+U (U = 3 eV on Cu)", "before_relaxation": {"source": "a calculated one from the Open Quantum Materials Database", "space_group": "I4/mcm", "cell": {"a": 5.452, "c": 23.21}, "sites": [["Sr", "8g", 0, 0.5, 0.1009], ["Gd", "4b", 0, 0.5, 0.25], ["Cu", "8f", 0, 0, 0.1807], ["Nb", "4c", 0, 0, 0], ["O", "8f", 0, 0, 0.0851], ["O", "8h", 0.1761, 0.6761, 0], ["O", "16l", 0.2441, 0.7441, 0.313]]}}, "notes_on_the_results": {"notes": ["Through its 10 O, Sr shares faces with 4 Sr, 1 Gd and 4 Cu, edges with 1 Sr and 4 Nb, and corners with 4 Sr and 4 Gd. Through its 8 O, Gd shares faces with 2 Sr, edges with 4 Gd and 8 Cu, and corners with 8 Sr. Through its 5 O, Cu shares faces with 4 Sr, edges with 4 Gd, and corners with 4 Cu (Cu–O–Cu 170°) and 1 Nb. Through its 6 O, Nb shares edges with 8 Sr, and corners with 2 Cu and 4 Nb (Nb–O–Nb 150°).", "The formation energy is relative to fcc Sr (ferromagnetic in r²SCAN, unlike the real metal; the moments lower that metal by about 8 meV per Sr atom), ferromagnetic hcp Gd, Cu's fitted energy, bcc Nb and O₂'s fitted energy.", "Occupations of the d shells' natural orbitals, out of 1 for each spin, with U = 3 eV on Cu: Cu, majority 1.00 × 3, 0.98, 0.97 and minority 1.00 × 3, 0.97, 0.42.", "The electrons with a U may settle in several states, and this is the lowest that a search found in this cell.", "The band gap is indirect, from the zone-boundary point k = (0.5, 0, 0.5) to the zone-boundary point k = (0.5, 0.5, 0). The least direct gap lies at the zone-boundary point k = (0.5, 0.5, 0). Here k is in the reciprocal axes of the conventional cell."]}, "run_times": {"relaxation_and_ground_state": ["The learned potential PET-OMat, first guess at the structure, which DFT may not use (28 atoms): 8 s on 4 vCPUs (Intel Xeon).", "r²SCAN+U single point, 4 runs (28 atoms, 25 k-points, spin-polarised): from 25 s to 38 s (light settings) on 4 vCPUs (AMD EPYC), summing to 2.1 min.", "r²SCAN+U single point, 17 runs (spin-polarised): from 10 s to 49 s (both of those: 28 atoms, 72 k-points, light settings) on 16 vCPUs (AMD EPYC), summing to 7.5 min.", "r²SCAN+U search for the lowest filling of the orbitals, 2 runs (28 atoms, 9 k-points, spin-polarised, light settings): 29 s to 4.7 min each on 4 vCPUs (AMD EPYC).", "r²SCAN+U relaxation, 3 runs (28 atoms, 147 k-points, spin-polarised): from 50 s (7 steps) to 1.8 min (6 steps) on 16 vCPUs (AMD EPYC), summing to 4.0 min.", "r²SCAN+U single point with band energies, 2 runs (28 atoms, 147 k-points, spin-polarised): 57 s (bands at 27 k-points) and 64 s (bands at 42 k-points) on 16 vCPUs (AMD EPYC).", "Together these used 4.1 vCPU-hours."]}}